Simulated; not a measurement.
{"formula": "Na3NpBr6", "space_group": "P2_1/c", "property": "orbital make-up of the electronic states", "method": {"name": "r²SCAN+U (U = 1 eV on Np), with Löwdin's projections of the states", "program": "dft", "known_error": "We haven't tested it with a U on an f shell, and without a U another choice of orbitals often changes a share by 10 to 60% of itself, and typically moves a centre by 0.1 eV, or by 0.3 for an early metal's d and 0.7 for a metal's p."}, "notes": ["The DFT code projects the states on free atoms' orbitals, made orthogonal by Löwdin's method, and our own script averages over energy, so counts and shares are approximate.", "A shell's centre is the mean energy of the middle 80% of its filled states, over all its element's atoms, and its marks are the means around their 10% and 90% points. Its count includes its share of the bonds, so a formally empty shell has one too.", "Energies are from the valence-band top, and states are counted down to −12 eV, or −17 for Np 6d and Br 4p. A shell may have gaps between its marks, so its centre is a mean and needn't be a level. Weight in a distant band can pull a mark far out, and the centre too.", "The U lowers the filled states of the shell that it acts on and raises the empty ones, so these figures depend on its size.", "In reality the 5f states of Np are much changed by spin–orbit coupling and by correlation, which are left out, so their figures are only a rough guide.", "The shares of the highest filled and the lowest empty state are means over any states that are degenerate with them. Those within 0.3 eV can differ, since a flatter band nearby can outweigh that state.", "The rest of the states lies in shells that aren't named, such as most elements' outer s, or in no orbital, as between the atoms. Most metals' empty p shells aren't projected on, so their neighbours' counts and shares take in part of that weight.", "The d shell of Np is wide enough to take in part of the neighbours' states, so its weight in the filled states can be too high.", "These states are calculated without spin–orbit coupling, which would split Br 4p.", "The remaining notes are on the crystal's structure and ground state.", "The ground state's moments on neptunium are the spins alone, without the orbital moments that spin–orbit coupling brings. The real moments on neptunium, and their order, may be quite different, or they may vanish.", "With spin–orbit coupling a gap in r²SCAN+U is usually too narrow, so it needn't be nearer the real one than the gap without.", "r²SCAN+U can choose the wrong magnetic order, or give one to a crystal that really has none."], "caution": "The crystal's structure or ground state is in some doubt; see the notes after the results.", "structure": {"cell": {"a": 7.229, "b": 7.767, "c": 12.974, "beta": 122.01}, "sites": [["Na", "2a", 0, 0, 0], ["Na", "4e", 0.2024, 0.0894, 0.7383], ["Np", "2d", 0.5, 0, 0.5], ["Br", "4e", 0.101, 0.1813, 0.428], ["Br", "4e", 0.2441, 0.6854, 0.4163], ["Br", "4e", 0.4043, 0.0667, 0.2547]], "relaxed_in": "r²SCAN+U (U = 1 eV on Np)", "starting_structure": "a calculated one from the Alexandria database"}, "values": {"filled_shells": {"Np 6d": {"electrons_per_atom": 1.7, "centre_eV": null, "lower_mark_eV": null, "upper_mark_eV": -2.3}, "Np 5f": {"electrons_per_atom": 4.2, "centre_eV": -0.35, "lower_mark_eV": -1.9, "upper_mark_eV": -0.1}, "Br 4p": {"electrons_per_atom": 5.5, "centre_eV": -2.46, "lower_mark_eV": -3.4, "upper_mark_eV": -1.7}}, "shares_within_0.3_eV_of_the_valence_band_top_percent": {"Np 5f": 87, "Br 4p": 12, "the rest": 1}, "shares_within_0.3_eV_of_the_conduction_band_bottom_percent": {"Np 5f": 96, "Br 4p": 3, "the rest": 2}, "shares_of_the_highest_filled_state_percent": {"Np 5f": 80, "Br 4p": 20, "the rest": 1}, "shares_of_the_lowest_empty_state_percent": {"Np 5f": 98, "Br 4p": 1, "the rest": 1}, "other_spins_edge_below_the_valence_band_top_eV": 1.52, "other_spins_edge_above_the_conduction_band_bottom_eV": 0.77, "top_and_bottom_have_opposite_spins": false}, "ground_state": {"method": "r²SCAN+U", "program": "dft", "energy_above_hull_meV_per_atom": 33, "magnetic_order": "ferromagnetic", "kind_of_order_is_decided_in_this_method": false}, "notes_on_the_results": {"notes": ["Part of Np 6d lies far down, among the s bands, which pull its lower mark down to −14.6 eV, and can pull its centre too, which comes out at −4.56 eV, so neither is given as a value.", "The remaining notes are on the crystal's structure and ground state.", "The magnetic order is undecided, since the lowest states are too close to rank with confidence. The spins lie 7.2 Å or more apart and hardly couple, so they would be paramagnetic at all but the lowest temperatures.", "The electrons with a U may settle in several states, and this is the lowest that a search found in this cell."]}, "run_times": {"this_property": ["r²SCAN+U single point with density of states (20 atoms, 48 k-points, 280-point k-mesh for the density of states, spin-polarised): 3.5 min on 16 vCPUs (Intel Xeon)."]}}